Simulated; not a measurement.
{"formula": "TbYV2O8", "space_group": "I-4m2", "property": "Bader charges", "method": {"name": "r²SCAN, with Bader's analysis of the density", "program": "our DFT code", "known_error": "In our tests on ten compounds of lanthanides with 4f in the core, our DFT code's charge on the lanthanide was 0.03 to 0.08 e higher than VASP's, and no other element's differed by more."}, "notes": ["A Bader charge is not an oxidation state: in a salt it's usually smaller, and in an alloy it also counts how the atoms share the space.", "Our own script averages the atoms' charges, and gives any maximum of the density on a bond between two like atoms of a non-metal or metalloid to those atoms.", "The remaining notes are on the crystal's structure and ground state.", "Tb is calculated as trivalent, with its 4f electrons held in the core, so their moment and levels are left out. Its PAW file is pslibrary's, regenerated with an added f projector that was set by agreement with VASP.", "Tb's filled 4f level can really lie above the anions' bands, and narrow the gap greatly.", "The gap in r²SCAN is usually too narrow, unless a real 4f level lies inside it."], "structure": {"cell": {"a": 7.144, "c": 6.287}, "sites": [["Tb", "2a", 0, 0, 0], ["Y", "2c", 0, 0.5, 0.25], ["V", "2b", 0, 0, 0.5], ["V", "2d", 0, 0.5, 0.75], ["O", "8i", 0.1839, 0, 0.6733], ["O", "8i", 0.3166, 0, 0.0762]], "relaxed_in": "r²SCAN", "starting_structure": "a guess, made by putting other elements into another crystal's structure, and relaxing or resizing it with learned potentials"}, "values": {"mean_charges_e": {"Tb": 2.28, "Y": 2.32, "V": 2.27, "O": -1.14}, "mean_basin_volumes_Å3": {"Tb": 13.3, "Y": 12.0, "V": 7.4, "O": 15.0}}, "ground_state": {"method": "r²SCAN", "program": "our DFT code", "energy_above_hull_meV_per_atom": 0, "magnetic_order_without_4f_moments": "none"}, "run_times": {"this_property": ["Our DFT code, r²SCAN single point with Bader charges (12 atoms, 256 k-points): 10 s on 4 vCPUs (AMD EPYC)."]}}